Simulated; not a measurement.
{"formula": "NiAl", "space_group": "Pm-3m", "property": "relaxed structure and ground state", "method": {"name": "r²SCAN+D4", "program": "dft", "in_general": "The crystal is relaxed with density functional theory in a plane-wave PAW code, using r²SCAN+D4, with spin. That is r²SCAN, a meta-GGA functional, with the D4 correction for dispersion forces. DFT starts from a learned potential's guess (PET-MAD or PET-OMat) where that lies near the starting structure, and from the starting structure too where the guess goes far. A few collinear magnetic orders are tried wherever a moment survives, and the relaxation keeps the starting symmetry unless such an order lowers it. All this is at 0 K, for perfectly ordered crystals, without zero-point energy, spin–orbit coupling or a Hubbard U. D4 adds an attraction between pairs of atoms, whose strength goes by their elements, their numbers of neighbours and their estimated charges, and a term for triples. For many elements the pairs' strength can change abruptly with the number of neighbours, which put steps of up to 40 meV per atom in the energies of their measured crystals as we scaled the cells. Such steps turned up with Be, Na, Mg, K, Ca, Cr, Mn, Fe, Co, Ni, Rb, Sr, Tc, Ru, Pd, In, Sn, Cs, Ba, Eu, Re, Os, Tl and Pb, though seldom with some of them. Smaller ones, of up to about 7 meV per atom, also turned up with some of the other elements, most often Mo and W."}, "notes": ["The dispersion term of r²SCAN+D4 can change abruptly with an atom's number of neighbours. As we scaled measured crystals' cells, this put steps of up to 12 meV per atom in the energies of some with Ni. We didn't check this crystal or its elements' references for such a step. One could make its cell and energy wrong."], "values": {"volume_Å3_per_atom": 11.62, "density_g_per_cm3": 6.12, "formation_energy_eV_per_atom": -0.688, "band_gap_eV": 0.0, "magnetic_order": "none"}, "structure": {"cell": {"a": 2.854}, "sites": [["Ni", "1a", 0, 0, 0], ["Al", "1b", 0.5, 0.5, 0.5]], "relaxed_in": "r²SCAN+D4", "starting_structure": "a measured one from the Crystallography Open Database", "before_relaxation": {"space_group": "Pm-3m", "cell": {"a": 2.881}, "sites": [["Ni", "1a", 0, 0, 0], ["Al", "1b", 0.5, 0.5, 0.5]]}}, "measured": ["Measured at an unlisted temperature: a = 2.881 Å (Wyckoff, Crystal Structures, volume 1, 1963; COD 9008802). The relaxed volume is 2.8% smaller."], "notes_on_the_results": {"notes": ["Relaxed NiAl: space group Pm-3m, 2 atoms in the primitive cell, 11.62 Å³ per atom, 6.12 g/cm³", "Neighbours: Ni has 8 Al at 2.47 Å and 6 Ni at 2.85 Å. Al has 8 Ni at 2.47 Å and 6 Al at 2.85 Å.", "Formation energy: −0.688 eV per atom, from ferromagnetic fcc Ni (space group Fm-3m) and fcc Al (space group Fm-3m).", "Magnetism: no moments. No lower state came from starting with parallel spins.", "Band gap (r²SCAN+D4): none, so it is a metal. The density of states at the Fermi level, averaged over about 0.1 eV, is 0.39 per eV per atom."]}, "run_times": {"this_calculation": ["r²SCAN+D4 single point, 4 runs (2 atoms): from 1 s (2,916 k-points, light settings) to 4 s (2,916 k-points, spin-polarised, light settings) on 4 vCPUs (AMD EPYC), summing to 9 s.", "r²SCAN+D4 relaxation, 2 runs (2 atoms): 6 s (3,456 k-points, 5 steps) and 8 s (9,826 k-points, 4 steps) on 4 vCPUs (AMD EPYC).", "r²SCAN+D4 single point with band energies (2 atoms, 2,048 k-points, bands at 288 k-points): 2 s on 4 vCPUs (AMD EPYC).", "Together these used 1.7 vCPU-minutes."]}}